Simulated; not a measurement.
{"fragment": "N2", "formula": "N2", "covered_by": "NH*, 8 in the cell, or 7.1 a nm²", "face": "Mo(110)", "about": "Part of a network of reactions for the thermal atomic layer deposition of Mo on itself. The slab was cut from the crystal at rev-vdW-DF2's lattice (a = 3.149 Å), and is 6.7 Å thick, with its lowest 50% of atoms held. In rev-vdW-DF2's tests of this slab with Cl, CO and an adatom, a finer k-mesh than the energies' moved an energy of adsorption by up to 0.03 eV (1.5%), a wider cell (where the site was the same) by 0.02 eV (0.8%), and more held layers by 0.02 eV (0.9%), where the percentages are of those energies' mean size. ", "method": "Plane-wave PAW DFT in our DFT code. rev-vdW-DF2 made the structures and vibrations, from starts that learned potentials proposed, and r²SCAN+rVV10, optB88-vdW and RPBE are single points on those structures. optB88-vdW is close kin to rev-vdW-DF2, so their agreement shows little. RPBE has no dispersion, so it binds large fragments too weakly, to the slab and to each other. A star marks what is adsorbed. Energies are electronic, with no zero-point energy unless they say so. PET-MAD ran with D3 dispersion. The slab is Mo64, with its lowest 32 atoms held, in a cell of 1.12 nm² by 22.5 Å, with a dipole correction. Its k-mesh is 2×2 shifted for structures and 3×3 for energies, which are extrapolated from a Gaussian smearing of 0.2 eV. Each energy had a search for lower electronic states. rev-vdW-DF2's also tested for a magnet, and the other methods have spin only where it found one. In a bond or a structure the slab's atoms are marked (s) and the layer's (l), and z is from the slab's highest atom under the layer alone. Atoms count as bonded within 1.22 times the sum of their covalent radii plus 0.1 Å, and hollows of different stacking aren't told apart. Wavenumbers are with the slab held still, so by the reduced mass the stretch of a bond to one of its atoms is too low, by up to about half where that atom is much the lighter. The layer is held still too, so the stretch of a heavy atom's bond to one of its light atoms can be several times too low. The layer's copies are spectators, and whatever the equation names is added to them. Every structure has that same count, which stay whole on the slab but are arranged anew, and its energy is taken against the layer alone, as its own search arranged it, which needn't be the lowest way. What is added can squeeze the spectators into the rest of a small cell, which can cost more than on a wide face at this coverage. Only a metal atom that is added, bare or in a complex, may bond to spectators, and not if one of its ligands is their like. Any other bond to one counts as another species, and so as another step. Whether such a layer would form, or last at a process's temperature, isn't tested here.", "the_layer_alone_in_rev-vdW-DF2": {"copies_by_their_bonds": {"N to 3 Mo": 6, "N to 4 Mo": 2}}, "known_errors": ["Against 9 binding energies of H, O and small molecules on Ru, Rh and Ir, derived from measurements, the mean absolute error was 0.33 eV (29% of the mean size) in rev-vdW-DF2, 0.49 (43%) in r²SCAN+rVV10, 0.33 (29%) in optB88-vdW and 0.29 (25%) in RPBE. In rev-vdW-DF2, all of them were too strong. RPBE's error is mostly that of NH₃ and two alkanes, which it binds too weakly or not at all. In rev-vdW-DF2, 7 differences between them of over 0.2 eV (0.61 on average) were 25% off, and 100% had the right sign. So rev-vdW-DF2 missed our pass mark (0.2 eV and 25%, with differences under 50% off and 85% right in sign). Trends between faces are barely tested. No measured case had a halogen, a precursor or a large ligand, or was on Mo or a compound.", "That check is of clean faces. Among spectators only two values were checked, water's binding among O on Ru and CO's barrier to burning among O on Rh (with 0.44 of a layer, against the measured 0.5), and the mean absolute error was 0.18 eV (20% of the mean size) in rev-vdW-DF2, 0.33 (37%) in r²SCAN+rVV10, 0.18 (21%) in optB88-vdW and 0.27 (30%) in RPBE. These are too few for a pass.", "A lower arrangement may exist. A fragment that is no step's reactant has seldom had such a start.", "Of 161 random states and tops on covered faces, a search twice as long from another seed found one lower by over 0.1 eV for 29 (18%), by 1.12 eV at most, and only a higher one for 25. It found one for 1 of the 2 that had none.", "In 14 random cases with no spin in the narrower cells, VASP's r²SCAN+rVV10 gave the saddles' heights over their two ends within 0.008 eV of this program's on average (1.0% of their mean size), and 0.04 eV at worst."], "search": "The learned potential PET-MAD relaxed 56 starts, and then 32 changes to the lowest. Another learned potential relaxed the lowest again. DFT relaxed 5 of the proposed structures.", "reaction": "N2(g) → N2*", "its_energy_eV": {"covered": {"rev-vdW-DF2": -1.11, "r²SCAN+rVV10": -1.21, "optB88-vdW": -0.95, "RPBE": -0.17, "range": "1.04 eV, 121% of their mean size (0.26 eV without RPBE)", "signs": "agree"}, "clean": {"rev-vdW-DF2": -1.61, "r²SCAN+rVV10": -1.8, "optB88-vdW": -1.5, "RPBE": -0.78}}, "rise_from_the_clean_face_eV": {"rev-vdW-DF2": 0.5, "r²SCAN+rVV10": 0.59, "optB88-vdW": 0.55, "RPBE": 0.6, "range": "0.10 eV, 18% of their mean size (0.09 eV without RPBE)", "signs": "agree"}, "in_rev-vdW-DF2": {"bonded": "N to 3 Mo (×2)", "bonded_on_the_clean_face": "N to 3 Mo (×2)", "bonds_to_the_slab_Å": {"N1–Mo(s)": [2.19, 2.23, 2.28], "N2–Mo(s)": [2.06, 2.13, 2.22]}, "own_bonds_Å": {"N1–N2": 1.31}, "bader_charge_e": -1.38, "bader_charges_e": {"N1": -0.64, "N2": -0.73}, "work_function_eV": {"the_layer_alone": 3.26, "with_it": 3.42}, "wavenumbers_cm-1": "238 280 329 360 402 1131", "to_the_nearest_spectators_Å": ["N1–N(l) 2.89", "N2–N(l) 3.04", "N2–N(l) 3.33"], "structure_Å": "N1 0.00 0.00 1.35; N2 -1.03 0.79 1.15; Mo(s) -1.24 -0.99 -0.16; Mo(s) 1.49 -0.91 -0.04; Mo(s) 0.38 1.60 -0.22; Mo(s) -2.31 1.78 -0.11; N(l) 2.88 0.09 1.13; N(l) -2.67 -1.78 1.17; N(l) 1.45 3.00 0.95"}, "run_times": ["a search for a fragment's layers with the learned potential PET-MAD (100 atoms): 1,037 s on 16 vCPUs (AMD EPYC).", "anneals by molecular dynamics, and relaxations with a learned potential, and not DFT (80 atoms): 88 s on one shared H100.", "relaxations with a learned potential, and not DFT, 2 runs (80 to 82 atoms): 1 to 2 s each on one shared H100.", "rev-vdW-DF2 relaxation of a slab in our DFT code, 10 runs (80 to 82 atoms): 45 to 119 s each on 16 vCPUs (AMD EPYC).", "rev-vdW-DF2 single point on a slab in our DFT code, with a search for lower electronic states, 3 runs (80 to 82 atoms): 21 to 289 s each on 16 vCPUs (AMD EPYC).", "a search for a fragment's poses with the learned potential PET-MAD (66 atoms): 85 s on 16 vCPUs (AMD EPYC).", "a search for a fragment's poses among spectators with the learned potential PET-MAD (82 atoms): 133 s on 16 vCPUs (AMD EPYC).", "r²SCAN+rVV10 single point on a slab in our DFT code, with a search for lower electronic states, 2 runs (80 to 82 atoms): 116 to 154 s each on 16 vCPUs (AMD EPYC).", "optB88-vdW single point on a slab in our DFT code, with a search for lower electronic states, 2 runs (80 to 82 atoms): 39 to 43 s each on 16 vCPUs (AMD EPYC).", "RPBE single point on a slab in our DFT code, with a search for lower electronic states, 2 runs (80 to 82 atoms): 37 s each on 16 vCPUs (AMD EPYC).", "rev-vdW-DF2 force constants of an adsorbate by finite differences in our DFT code (82 atoms): 149 s on 16 vCPUs (AMD EPYC)."]}